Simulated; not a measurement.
{"formula": "Ba2MnWO6", "space_group": "Fm-3m", "property": "magnetic ground state among collinear orders", "method": {"name": "r²SCAN+U (U = 1.7 eV on Mn and 3 eV on W)", "program": "dft", "known_error": "On oxides and halides with a U in our tests, it told rightly whether a magnet has a net moment or is an antiferromagnet in 158 of 184, missed measured ordered moments by 0.3 μB on average, and gave an order to 10 of 11 that really have none."}, "notes": ["The moments are spins alone, and a site's is that within a sphere whose radius is about 0.4 of its atom's shortest bond.", "The values with spin–orbit coupling rest on a further run, with no atom moved and the spins started along c. All the others leave it out.", "In our tests on oxides of divalent Mn or Ni, the gap in r²SCAN with a U was mostly too narrow, by up to 1.8 eV."], "caution": "Some of these results are doubtful; see the notes after them.", "values": {"magnetic_order": "antiferromagnetic", "kind_of_order_is_decided_in_this_method": true, "net_moment_μB_per_formula_unit": 0.0, "site_moments_μB": {"Mn": [4.24, -4.24]}, "with_spin_orbit": {"sizes_of_spin_moments_μB": {"Mn": 4.24}}, "without_it_on_the_same_k_points": {"sizes_of_spin_moments_μB": {"Mn": 4.24}}, "list_of_orders": [{"order": "the ground state's order (spins opposed in half of the Mn–Mn pairs at 5.81 Å)", "energy_meV_per_magnetic_atom": -8.6}, {"order": "spins opposed in 2/3 of the Mn–Mn pairs at 5.81 Å", "energy_meV_per_magnetic_atom": -5.7}, {"order": "parallel spins", "energy_meV_per_magnetic_atom": 0}]}, "structure": {"cell": {"a": 8.222}, "sites": [["Ba", "8c", 0.25, 0.25, 0.25], ["Mn", "4a", 0, 0, 0], ["W", "4b", 0.5, 0.5, 0.5], ["O", "24e", 0.2656, 0, 0]], "relaxed_in": "r²SCAN+U (U = 1.7 eV on Mn and 3 eV on W)", "starting_structure": "a calculated one from the Materials Project"}, "measured": ["The measured magnetic order is antiferromagnetic, in a type II pattern, k = (1/2, 1/2, 1/2), at 2 K, by neutron diffraction, on a powder (Mutch et al., arXiv:1910.03963, 2019).", "The measured ordered moment of its Mn atoms is 4.5 ± 0.1 μB, at 2 K, by neutron diffraction, on a powder (Mutch et al., arXiv:1910.03963, 2019).", "A real order can be non-collinear, or repeat over a longer distance than any of the few arrangements that are calculated.", "An ordered moment that is measured by neutrons includes the orbital part, and in an antiferromagnet is lowered by zero-point fluctuations of the spins, while a calculated one is the spin within a sphere."], "ground_state": {"method": "r²SCAN+U", "program": "dft", "energy_above_hull_meV_per_atom": 0}, "notes_on_the_results": {"notes": ["By their coarse meshes of k-points, the list's energies can be several meV off.", "Spins are opposed in half of the Mn–Mn pairs at 5.81 Å and in all at 8.22 Å. The spins form alternating (111) layers, 4.7 Å apart.", "This is the lowest state found from three collinear starts. The list's distances and energies, per Mn, are from rougher runs with fewer k-points, on the structure relaxed from parallel spins. With the full k-points, and relaxed only where that promised a gain, this state lies 8.4 meV per Mn below parallel spins."]}}